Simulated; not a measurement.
{"material": "amorphous SrO on Ge", "family": "amorphous insulators on silicon, germanium and other cubic channels", "design": {"channel": "Ge", "host": "Sr", "guest": null, "share": 0.2, "nitrogen": 0}, "what": "one periodic stack of amorphous SrO and Ge(001), with two interfaces", "formula": "Sr61Ge88O77", "method": "A stack is periodic, with two abrupt interfaces on Ge(001), and has no native oxide, interlayer, hydrogen or fixed charge. The insulator has just enough extra anions to take the electrons of the faces' cut bonds. The insulator was melted and quenched between the faces by the learned potential PET-MAD, with every mass set to 25 u, under restraints that keep the channel whole, its back bonds free of anions, the anions apart and the film unpolarised. Then r²SCAN relaxed it for up to about eight steps at one k-point, with the channel's inner planes held, and lined up the two sides by the potentials at their atoms. The insulator's edges are medians over 6 cells of the glass alone, which PET-MAD quenched and r²SCAN relaxed. They are from PBE0 with 1/ε∞ of exact exchange, in one snapshot of PET-MAD's zero-point and 300 K vibrations. The channel's edges are HSE06's at r²SCAN's lattice, with the valence edge raised as spin–orbit coupling raises r²SCAN's. The code is our DFT code, but for the channel's lattice and spin–orbit shift and the glass's ε∞, which are VASP's.", "check_against_measurements": {"summary": "This method failed its check, against internal photoemission from one group on 12 channels and photoemission from seven groups on silicon. Between channels, a change in the insulator's conduction edge over the channel's valence edge was 0.68 eV off (root mean square), where 0.5 was allowed and predicting no change gives 0.70. A change of insulator was 0.69 eV off for electrons, against 0.64, and 0.87 for holes, against 0.92. Without silica, both were about twice as far off as predicting no change. Against internal photoemission, the conduction edges of insulators other than silica lay 0.5 eV too low on silicon, on average, and 0.5 eV too high on germanium. Barriers for holes were 0.7 eV too high on average, and Al₂O₃'s and HfO₂'s on silicon 0.9 to 2.3 eV too high. Nine of the alloy channels weren't compared, SiGe among them. The channel's gap, which the barrier for electrons subtracts, is unchecked, as are the density, the permittivity and the bonds.", "properties": {}}, "caveats": ["The potential feels no long-range field, and it sets where the ions near the interface end up, and so the interface's dipole. Melting eight pairs again in r²SCAN moved their mean barriers by up to 0.7 eV, and the standard errors leave that out.", "A stack has a gap if r²SCAN gives it over 0.3 eV at its one k-point. The others are averaged in, and the mean is unsound if they are the majority.", "By our own rule, a cell is partly crystallised if its cations' strongest Bragg peak is over half a perfect crystal's. Glassy ones have 0.15 to 0.4 of it, and some lie between.", "The hybrid's gaps of these glasses can miss those of real films by about 2 eV either way. Silica's is 9.9 eV against a measured 8.9 (Afanas'ev and Stesmans, 2000)."], "this_stack": {"electron_barrier_ev": 1.548, "hole_barrier_ev": 1.959, "r2scan_gap_at_one_k_point_ev": 0.946}, "mean_of_all_stacks": {"electron_barrier_ev": 1.593, "hole_barrier_ev": 1.914, "percent_with_a_gap": 100.0}, "partly_crystallised": false, "strongest_bragg_peak_of_the_cations": 0.334, "mean_atom_of_the_channel_faces": {"bonds_to_insulator_anions": 2.062, "bonds_to_insulator_cations": 0.0, "bonds_along_the_face": 0.0, "share_with_under_four_bonds": 0.0}, "largest_force_left_ev_angstrom": 0.129, "quench_ps": 13.8, "structure_from_learned_potential": {"lattice_angstrom": [[11.361, 0.0, 0.0], [0.0, 11.361, 0.0], [0.0, 0.0, 36.818]], "sites_fractional": [["Ge", 0.9812, 0.9728, 0.3785], ["Ge", 0.2672, 0.2663, 0.3865], ["Ge", 0.0356, 0.5141, 0.3871], ["Ge", 0.2476, 0.7367, 0.3794], ["Ge", 0.5286, 0.0235, 0.3868], ["Ge", 0.7307, 0.2422, 0.3914], ["Ge", 0.4817, 0.4881, 0.3935], ["Ge", 0.7725, 0.7628, 0.3889], ["Ge", 0.1291, 0.3711, 0.3464], ["Ge", 0.3811, 0.1262, 0.3488], ["Ge", 0.127, 0.8691, 0.3426], ["Ge", 0.3896, 0.6202, 0.3469], ["Ge", 0.6219, 0.3787, 0.3521], ["Ge", 0.8656, 0.1281, 0.3487], ["Ge", 0.6357, 0.8772, 0.3492], ["Ge", 0.881, 0.6212, 0.3506], ["Ge", 0.9973, 0.2483, 0.3098], ["Ge", 0.2536, 0.0036, 0.309], ["Ge", 0.9968, 0.7441, 0.3079], ["Ge", 0.254, 0.5008, 0.3088], ["Ge", 0.502, 0.2543, 0.31], ["Ge", 0.75, 0.0021, 0.3085], ["Ge", 0.5066, 0.7545, 0.3099], ["Ge", 0.7502, 0.4997, 0.3119], ["Ge", 0.125, 0.125, 0.27], ["Ge", 0.375, 0.375, 0.27], ["Ge", 0.125, 0.625, 0.27], ["Ge", 0.375, 0.875, 0.27], ["Ge", 0.625, 0.125, 0.27], ["Ge", 0.875, 0.375, 0.27], ["Ge", 0.625, 0.625, 0.27], ["Ge", 0.875, 0.875, 0.27], ["Ge", 0.0, 0.0, 0.2314], ["Ge", 0.25, 0.25, 0.2314], ["Ge", 0.0, 0.5, 0.2314], ["Ge", 0.25, 0.75, 0.2314], ["Ge", 0.5, 0.0, 0.2314], ["Ge", 0.75, 0.25, 0.2314], ["Ge", 0.5, 0.5, 0.2314], ["Ge", 0.75, 0.75, 0.2314], ["Ge", 0.125, 0.375, 0.1929], ["Ge", 0.375, 0.125, 0.1929], ["Ge", 0.125, 0.875, 0.1929], ["Ge", 0.375, 0.625, 0.1929], ["Ge", 0.625, 0.375, 0.1929], ["Ge", 0.875, 0.125, 0.1929], ["Ge", 0.625, 0.875, 0.1929], ["Ge", 0.875, 0.625, 0.1929], ["Ge", 0.0, 0.25, 0.1543], ["Ge", 0.25, 0.0, 0.1543], ["Ge", 0.0, 0.75, 0.1543], ["Ge", 0.25, 0.5, 0.1543], ["Ge", 0.5, 0.25, 0.1543], ["Ge", 0.75, 0.0, 0.1543], ["Ge", 0.5, 0.75, 0.1543], ["Ge", 0.75, 0.5, 0.1543], ["Ge", 0.125, 0.125, 0.1157], ["Ge", 0.375, 0.375, 0.1157], ["Ge", 0.125, 0.625, 0.1157], ["Ge", 0.375, 0.875, 0.1157], ["Ge", 0.625, 0.125, 0.1157], ["Ge", 0.875, 0.375, 0.1157], ["Ge", 0.625, 0.625, 0.1157], ["Ge", 0.875, 0.875, 0.1157], ["Ge", 0.0064, 0.9964, 0.0753], ["Ge", 0.2545, 0.2458, 0.0757], ["Ge", 0.0047, 0.4982, 0.0771], ["Ge", 0.2578, 0.7437, 0.0765], ["Ge", 0.5018, 0.9957, 0.0751], ["Ge", 0.7528, 0.25, 0.0769], ["Ge", 0.4965, 0.504, 0.0753], ["Ge", 0.7494, 0.7501, 0.0753], ["Ge", 0.1339, 0.3763, 0.0384], ["Ge", 0.3774, 0.12, 0.035], ["Ge", 0.1372, 0.8689, 0.0368], ["Ge", 0.3945, 0.6453, 0.0339], ["Ge", 0.626, 0.3746, 0.0384], ["Ge", 0.888, 0.1329, 0.0387], ["Ge", 0.621, 0.8684, 0.0339], ["Ge", 0.8887, 0.6317, 0.0385], ["Ge", 0.993, 0.2761, 0.9978], ["Ge", 0.2596, 0.9841, 0.9947], ["Ge", 0.0412, 0.7252, 0.9961], ["Ge", 0.2532, 0.5143, 0.002], ["Ge", 0.5313, 0.2233, 0.9983], ["Ge", 0.755, 0.0141, 0.0036], ["Ge", 0.4902, 0.8017, 0.9773], ["Ge", 0.7731, 0.4895, 0.004], ["Sr", 0.6093, 0.2954, 0.5949], ["O", 0.0436, 0.2675, 0.9519], ["O", 0.8065, 0.095, 0.8856], ["Sr", 0.4359, 0.2729, 0.7721], ["Sr", 0.9478, 0.9404, 0.4684], ["O", 0.0523, 0.0349, 0.416], ["O", 0.5385, 0.9498, 0.8726], ["Sr", 0.4688, 0.3632, 0.6807], ["O", 0.964, 0.3704, 0.6647], ["Sr", 0.2969, 0.0595, 0.734], ["O", 0.385, 0.7066, 0.7774], ["Sr", 0.6961, 0.3678, 0.7544], ["Sr", 0.1111, 0.2841, 0.5238], ["O", 0.3362, 0.3847, 0.8199], ["O", 0.318, 0.0009, 0.5645], ["O", 0.7937, 0.3061, 0.4296], ["Sr", 0.7423, 0.9173, 0.8514], ["O", 0.6185, 0.8365, 0.7091], ["O", 0.6464, 0.1205, 0.9874], ["Sr", 0.0118, 0.7245, 0.6208], ["O", 0.2922, 0.7926, 0.4214], ["Sr", 0.4668, 0.5573, 0.8217], ["Sr", 0.8584, 0.5178, 0.4715], ["Sr", 0.2013, 0.7602, 0.8055], ["O", 0.1061, 0.9677, 0.8663], ["O", 0.4803, 0.7937, 0.6126], ["Sr", 0.6344, 0.061, 0.9227], ["O", 0.5702, 0.1945, 0.7149], ["Sr", 0.4611, 0.8901, 0.8142], ["Sr", 0.305, 0.1993, 0.5941], ["O", 0.5294, 0.8565, 0.5081], ["O", 0.1687, 0.8969, 0.4878], ["Sr", 0.1651, 0.4721, 0.6588], ["O", 0.4686, 0.9687, 0.4272], ["O", 0.5093, 0.4711, 0.7432], ["O", 0.5412, 0.4827, 0.561], ["Sr", 0.8075, 0.8256, 0.6785], ["Sr", 0.309, 0.9602, 0.8981], ["Sr", 0.9277, 0.0523, 0.6143], ["Sr", 0.8003, 0.6244, 0.8336], ["Sr", 0.7834, 0.7637, 0.9522], ["O", 0.495, 0.258, 0.9525], ["O", 0.3334, 0.7617, 0.862], ["O", 0.0271, 0.4658, 0.4329], ["Sr", 0.2729, 0.8924, 0.6192], ["Sr", 0.8341, 0.5326, 0.6764], ["O", 0.1584, 0.7854, 0.5731], ["Sr", 0.5469, 0.0293, 0.6716], ["Sr", 0.9635, 0.3632, 0.5972], ["O", 0.3464, 0.9305, 0.6831], ["Sr", 0.2894, 0.6085, 0.9086], ["O", 0.8825, 0.387, 0.987], ["O", 0.9954, 0.6678, 0.6867], ["O", 0.7048, 0.7063, 0.4271], ["O", 0.087, 0.1853, 0.5804], ["Sr", 0.5195, 0.3684, 0.51], ["Sr", 0.4516, 0.752, 0.6772], ["Sr", 0.9939, 0.4949, 0.9374], ["Sr", 0.6042, 0.6764, 0.7536], ["Sr", 0.1018, 0.9831, 0.5451], ["O", 0.4502, 0.6797, 0.9499], ["O", 0.7887, 0.5574, 0.7486], ["O", 0.0078, 0.1341, 0.4934], ["Sr", 0.9821, 0.068, 0.9218], ["O", 0.2362, 0.6167, 0.5016], ["Sr", 0.6149, 0.6105, 0.6079], ["O", 0.6323, 0.3355, 0.8162], ["Sr", 0.9984, 0.235, 0.4375], ["O", 0.3657, 0.8987, 0.9692], ["O", 0.8877, 0.95, 0.5602], ["Sr", 0.9539, 0.6824, 0.7531], ["Sr", 0.3025, 0.5335, 0.7449], ["O", 0.731, 0.5512, 0.9619], ["Sr", 0.32, 0.8064, 0.5284], ["O", 0.9245, 0.71, 0.4924], ["O", 0.2851, 0.6273, 0.6868], ["Sr", 0.0167, 0.7692, 0.8818], ["Sr", 0.2677, 0.2428, 0.9449], ["Sr", 0.8226, 0.145, 0.5326], ["O", 0.1327, 0.6006, 0.9817], ["O", 0.361, 0.3863, 0.3998], ["O", 0.6265, 0.1322, 0.4079], ["O", 0.9532, 0.7617, 0.8182], ["O", 0.1205, 0.5685, 0.7778], ["O", 0.1458, 0.6255, 0.3968], ["Sr", 0.7645, 0.8203, 0.5253], ["Sr", 0.5509, 0.7404, 0.8902], ["O", 0.1054, 0.5289, 0.5983], ["Sr", 0.7235, 0.0358, 0.7415], ["O", 0.3012, 0.4516, 0.9604], ["O", 0.4833, 0.5306, 0.4398], ["O", 0.2511, 0.2911, 0.73], ["O", 0.3149, 0.3565, 0.5218], ["Sr", 0.4688, 0.304, 0.8645], ["O", 0.6493, 0.4281, 0.6514], ["O", 0.188, 0.0425, 0.9566], ["Sr", 0.2517, 0.0057, 0.4407], ["O", 0.8936, 0.8928, 0.736], ["O", 0.3733, 0.0765, 0.7938], ["O", 0.5952, 0.8615, 0.9465], ["O", 0.7965, 0.7366, 0.8886], ["O", 0.7653, 0.9895, 0.49], ["O", 0.8052, 0.2231, 0.5992], ["O", 0.6234, 0.7222, 0.8208], ["Sr", 0.5239, 0.9841, 0.5718], ["O", 0.8685, 0.2112, 0.733], ["O", 0.5987, 0.1877, 0.5311], ["O", 0.9551, 0.426, 0.5219], ["O", 0.8249, 0.9793, 0.9623], ["O", 0.3373, 0.3829, 0.6263], ["O", 0.4961, 0.1311, 0.6186], ["O", 0.1464, 0.9316, 0.7556], ["O", 0.0313, 0.2688, 0.8123], ["Sr", 0.1611, 0.7992, 0.7015], ["Sr", 0.99, 0.0412, 0.7046], ["Sr", 0.7819, 0.2475, 0.6704], ["Sr", 0.8179, 0.2151, 0.8314], ["Sr", 0.0394, 0.3301, 0.7472], ["Sr", 0.1359, 0.4453, 0.8304], ["O", 0.0646, 0.9198, 0.6519], ["O", 0.797, 0.0348, 0.6694], ["Sr", 0.204, 0.1427, 0.8315], ["Sr", 0.5256, 0.4797, 0.9499], ["Sr", 0.3221, 0.5049, 0.5732], ["O", 0.3105, 0.1763, 0.8865], ["Sr", 0.5056, 0.7559, 0.4483], ["Sr", 0.1184, 0.7162, 0.459], ["Sr", 0.2744, 0.4528, 0.4625], ["O", 0.8028, 0.6776, 0.6258], ["O", 0.9961, 0.7527, 0.9511], ["O", 0.4761, 0.5108, 0.8875], ["O", 0.779, 0.0375, 0.8021], ["Sr", 0.975, 0.9586, 0.7951], ["O", 0.0902, 0.5613, 0.8849], ["Sr", 0.0589, 0.6183, 0.5401], ["O", 0.8892, 0.8657, 0.403], ["O", 0.2191, 0.2324, 0.4308], ["Sr", 0.5823, 0.0512, 0.4793]]}, "structure_after_r2scan": {"lattice_angstrom": [[11.361, 0.0, 0.0], [0.0, 11.361, 0.0], [0.0, 0.0, 36.818]], "sites_fractional": [["Ge", 0.9764, 0.9745, 0.3789], ["Ge", 0.2644, 0.2692, 0.3854], ["Ge", 0.0311, 0.5173, 0.3862], ["Ge", 0.2413, 0.7384, 0.3796], ["Ge", 0.5224, 0.0249, 0.3847], ["Ge", 0.7252, 0.2413, 0.3898], ["Ge", 0.4758, 0.49, 0.3926], ["Ge", 0.7671, 0.7659, 0.3889], ["Ge", 0.1263, 0.3741, 0.346], ["Ge", 0.3767, 0.1281, 0.3477], ["Ge", 0.1218, 0.8709, 0.3429], ["Ge", 0.3843, 0.6239, 0.3469], ["Ge", 0.6191, 0.3805, 0.3516], ["Ge", 0.8632, 0.1277, 0.3481], ["Ge", 0.6326, 0.8789, 0.3487], ["Ge", 0.8761, 0.6242, 0.3507], ["Ge", 0.9969, 0.2478, 0.3092], ["Ge", 0.2513, 0.0021, 0.3085], ["Ge", 0.9951, 0.7436, 0.3076], ["Ge", 0.2529, 0.5013, 0.3083], ["Ge", 0.5009, 0.2548, 0.3093], ["Ge", 0.7491, 0.0013, 0.3077], ["Ge", 0.5053, 0.7539, 0.3092], ["Ge", 0.7494, 0.4997, 0.311], ["Ge", 0.125, 0.125, 0.27], ["Ge", 0.375, 0.375, 0.27], ["Ge", 0.125, 0.625, 0.27], ["Ge", 0.375, 0.875, 0.27], ["Ge", 0.625, 0.125, 0.27], ["Ge", 0.875, 0.375, 0.27], ["Ge", 0.625, 0.625, 0.27], ["Ge", 0.875, 0.875, 0.27], ["Ge", 0.0, 0.0, 0.2314], ["Ge", 0.25, 0.25, 0.2314], ["Ge", 0.0, 0.5, 0.2314], ["Ge", 0.25, 0.75, 0.2314], ["Ge", 0.5, 0.0, 0.2314], ["Ge", 0.75, 0.25, 0.2314], ["Ge", 0.5, 0.5, 0.2314], ["Ge", 0.75, 0.75, 0.2314], ["Ge", 0.125, 0.375, 0.1929], ["Ge", 0.375, 0.125, 0.1929], ["Ge", 0.125, 0.875, 0.1929], ["Ge", 0.375, 0.625, 0.1929], ["Ge", 0.625, 0.375, 0.1929], ["Ge", 0.875, 0.125, 0.1929], ["Ge", 0.625, 0.875, 0.1929], ["Ge", 0.875, 0.625, 0.1929], ["Ge", 0.0, 0.25, 0.1543], ["Ge", 0.25, 0.0, 0.1543], ["Ge", 0.0, 0.75, 0.1543], ["Ge", 0.25, 0.5, 0.1543], ["Ge", 0.5, 0.25, 0.1543], ["Ge", 0.75, 0.0, 0.1543], ["Ge", 0.5, 0.75, 0.1543], ["Ge", 0.75, 0.5, 0.1543], ["Ge", 0.125, 0.125, 0.1157], ["Ge", 0.375, 0.375, 0.1157], ["Ge", 0.125, 0.625, 0.1157], ["Ge", 0.375, 0.875, 0.1157], ["Ge", 0.625, 0.125, 0.1157], ["Ge", 0.875, 0.375, 0.1157], ["Ge", 0.625, 0.625, 0.1157], ["Ge", 0.875, 0.875, 0.1157], ["Ge", 0.0028, 0.9983, 0.0763], ["Ge", 0.2528, 0.2461, 0.0766], ["Ge", 0.0028, 0.4985, 0.0779], ["Ge", 0.2543, 0.7458, 0.0769], ["Ge", 0.5027, 0.9949, 0.0762], ["Ge", 0.7516, 0.2504, 0.0773], ["Ge", 0.4952, 0.5055, 0.0758], ["Ge", 0.7473, 0.7521, 0.0763], ["Ge", 0.1305, 0.3758, 0.0394], ["Ge", 0.3737, 0.1163, 0.0371], ["Ge", 0.1273, 0.868, 0.038], ["Ge", 0.3892, 0.6451, 0.0345], ["Ge", 0.6201, 0.373, 0.0392], ["Ge", 0.8843, 0.1313, 0.0388], ["Ge", 0.6173, 0.8661, 0.0346], ["Ge", 0.8814, 0.6283, 0.04], ["Ge", 0.9865, 0.2786, 0.9993], ["Ge", 0.2526, 0.982, 0.9979], ["Ge", 0.0305, 0.7208, 0.9979], ["Ge", 0.2478, 0.5149, 0.0036], ["Ge", 0.524, 0.2203, 0.0004], ["Ge", 0.7484, 0.0126, 0.0049], ["Ge", 0.4759, 0.7911, 0.9798], ["Ge", 0.7647, 0.4883, 0.0051], ["Sr", 0.5816, 0.3057, 0.5924], ["O", 0.034, 0.269, 0.9536], ["O", 0.7856, 0.1, 0.8871], ["Sr", 0.388, 0.2679, 0.7668], ["Sr", 0.9333, 0.9527, 0.4691], ["O", 0.0438, 0.0371, 0.4168], ["O", 0.5225, 0.9536, 0.8757], ["Sr", 0.4515, 0.374, 0.6782], ["O", 0.9315, 0.3863, 0.6601], ["Sr", 0.2747, 0.0259, 0.7411], ["O", 0.3701, 0.7013, 0.7831], ["Sr", 0.6678, 0.3783, 0.7555], ["Sr", 0.0958, 0.2919, 0.5246], ["O", 0.3159, 0.3805, 0.8183], ["O", 0.2887, 0.013, 0.5693], ["O", 0.7858, 0.3054, 0.4282], ["Sr", 0.7235, 0.9212, 0.8511], ["O", 0.5986, 0.8479, 0.7098], ["O", 0.6418, 0.1219, 0.9901], ["Sr", 0.9807, 0.7408, 0.6174], ["O", 0.2829, 0.7971, 0.4214], ["Sr", 0.4658, 0.5369, 0.8209], ["Sr", 0.8429, 0.5258, 0.4693], ["Sr", 0.1793, 0.7427, 0.811], ["O", 0.0832, 0.9728, 0.873], ["O", 0.4489, 0.789, 0.6119], ["Sr", 0.6189, 0.06, 0.9251], ["O", 0.5453, 0.2056, 0.7151], ["Sr", 0.4335, 0.8876, 0.8196], ["Sr", 0.2578, 0.187, 0.6121], ["O", 0.5092, 0.87, 0.5067], ["O", 0.1548, 0.9098, 0.4873], ["Sr", 0.1276, 0.4943, 0.6576], ["O", 0.4599, 0.9697, 0.4245], ["O", 0.476, 0.4718, 0.7413], ["O", 0.5113, 0.4865, 0.56], ["Sr", 0.791, 0.8436, 0.6791], ["Sr", 0.2881, 0.9613, 0.9022], ["Sr", 0.8977, 0.0644, 0.6116], ["Sr", 0.7788, 0.6261, 0.8312], ["Sr", 0.7663, 0.7625, 0.953], ["O", 0.4838, 0.2519, 0.9551], ["O", 0.3114, 0.7718, 0.8679], ["O", 0.0146, 0.4696, 0.4317], ["Sr", 0.2512, 0.8805, 0.6182], ["Sr", 0.8051, 0.5473, 0.673], ["O", 0.1312, 0.7953, 0.5705], ["Sr", 0.5218, 0.0398, 0.6728], ["Sr", 0.9344, 0.3764, 0.5937], ["O", 0.3224, 0.9367, 0.682], ["Sr", 0.2776, 0.6073, 0.9101], ["O", 0.8755, 0.3873, 0.9889], ["O", 0.9649, 0.6781, 0.6857], ["O", 0.6984, 0.7108, 0.4271], ["O", 0.0594, 0.1965, 0.5817], ["Sr", 0.4936, 0.3779, 0.507], ["Sr", 0.4292, 0.7588, 0.677], ["Sr", 0.9783, 0.5033, 0.9388], ["Sr", 0.5798, 0.695, 0.7566], ["Sr", 0.0841, 0.9949, 0.5452], ["O", 0.4447, 0.6702, 0.9511], ["O", 0.759, 0.5755, 0.7598], ["O", 0.9907, 0.1453, 0.4931], ["Sr", 0.9646, 0.0744, 0.922], ["O", 0.2146, 0.6341, 0.4984], ["Sr", 0.5891, 0.6243, 0.6044], ["O", 0.6157, 0.3542, 0.8182], ["Sr", 0.9908, 0.2402, 0.4364], ["O", 0.3481, 0.8847, 0.9729], ["O", 0.8666, 0.9622, 0.5572], ["Sr", 0.9389, 0.6813, 0.7539], ["Sr", 0.2818, 0.5582, 0.7454], ["O", 0.7237, 0.5469, 0.9627], ["Sr", 0.2998, 0.8126, 0.5274], ["O", 0.9064, 0.7202, 0.4912], ["O", 0.2535, 0.6461, 0.6873], ["Sr", 0.9952, 0.7731, 0.8832], ["Sr", 0.2563, 0.2449, 0.947], ["Sr", 0.802, 0.1585, 0.5298], ["O", 0.1277, 0.6016, 0.9836], ["O", 0.3613, 0.3837, 0.4005], ["O", 0.6189, 0.1336, 0.4059], ["O", 0.9368, 0.7629, 0.8188], ["O", 0.0925, 0.5472, 0.7772], ["O", 0.1451, 0.623, 0.3978], ["Sr", 0.7427, 0.8337, 0.5231], ["Sr", 0.534, 0.744, 0.8911], ["O", 0.0771, 0.543, 0.5969], ["Sr", 0.7101, 0.0549, 0.7413], ["O", 0.2976, 0.4513, 0.9629], ["O", 0.4784, 0.5376, 0.4382], ["O", 0.1909, 0.2243, 0.7364], ["O", 0.2895, 0.3766, 0.516], ["Sr", 0.4474, 0.2876, 0.8606], ["O", 0.6235, 0.4429, 0.6486], ["O", 0.1818, 0.0464, 0.9609], ["Sr", 0.2441, 0.012, 0.4397], ["O", 0.8946, 0.918, 0.7326], ["O", 0.3542, 0.0793, 0.7992], ["O", 0.5779, 0.8611, 0.9504], ["O", 0.7779, 0.7415, 0.8896], ["O", 0.7475, 0.0019, 0.4875], ["O", 0.7772, 0.2343, 0.5967], ["O", 0.6029, 0.7329, 0.8234], ["Sr", 0.493, 0.0144, 0.569], ["O", 0.838, 0.2335, 0.7328], ["O", 0.5727, 0.1942, 0.5292], ["O", 0.9354, 0.4337, 0.5209], ["O", 0.8131, 0.9766, 0.9632], ["O", 0.2994, 0.3871, 0.6292], ["O", 0.4715, 0.1478, 0.6205], ["O", 0.1412, 0.8838, 0.7641], ["O", 0.0077, 0.2679, 0.8183], ["Sr", 0.1222, 0.8144, 0.7001], ["Sr", 0.9703, 0.0788, 0.6994], ["Sr", 0.7534, 0.2638, 0.6682], ["Sr", 0.7971, 0.2199, 0.8331], ["Sr", 0.0166, 0.3305, 0.7543], ["Sr", 0.12, 0.4408, 0.8334], ["O", 0.0354, 0.9342, 0.6495], ["O", 0.7753, 0.0533, 0.6693], ["Sr", 0.1783, 0.1379, 0.8349], ["Sr", 0.5188, 0.4708, 0.9472], ["Sr", 0.2966, 0.5, 0.5732], ["O", 0.2884, 0.1775, 0.8884], ["Sr", 0.4948, 0.7623, 0.4474], ["Sr", 0.0979, 0.7347, 0.4564], ["Sr", 0.2535, 0.4719, 0.4587], ["O", 0.7746, 0.6946, 0.6254], ["O", 0.9787, 0.7408, 0.9534], ["O", 0.4555, 0.502, 0.8868], ["O", 0.7674, 0.0427, 0.802], ["Sr", 0.9611, 0.9567, 0.7931], ["O", 0.0777, 0.5662, 0.8863], ["Sr", 0.0402, 0.6279, 0.5373], ["O", 0.8867, 0.8652, 0.4032], ["O", 0.2108, 0.2327, 0.4286], ["Sr", 0.5654, 0.0612, 0.4762]]}, "definitions": "The barrier for holes is the channel's valence edge less the insulator's, and that for electrons is the insulator's conduction edge less the channel's. By our own rule, the glass's valence edge passes over one filled level for every 20 anions, which in oxides usually puts it 0.2 to 0.7 eV under the highest, and with nitrogen can put it further. Its conduction edge passes over up to as many empty levels that are spread over fewer than ten atoms.", "run_times": ["r²SCAN and HSE06 on the channel's crystal in our DFT code (8 atoms): 44 s on 16 vCPUs (Intel Xeon).", "melt, quench and vibrations of the glass with PET-MAD, 6 runs (100 atoms): 852 to 1,405 s each on 4 vCPUs (AMD EPYC, Intel Xeon).", "r²SCAN relaxation of the glass in our DFT code, 6 runs (100 atoms): 129 to 1,080 s each on 16 vCPUs (AMD EPYC, Intel Xeon).", "levels of the glass in our DFT code, once with HSE06 and twice with dielectric-dependent PBE0, 6 runs (100 atoms): 289 to 394 s each on 16 vCPUs (AMD EPYC, Intel Xeon).", "melt and quench of the insulator on the channel with PET-MAD, 10 runs (226 atoms): 949 to 1,374 s each on 16 vCPUs (AMD EPYC).", "r²SCAN relaxation of the stack in our DFT code, 10 runs (226 atoms): 294 to 856 s each on 16 vCPUs (AMD EPYC, Intel Xeon)."]}